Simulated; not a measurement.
{"formula": "MgZnS2", "space_group": "P-4m2", "property": "point defect", "of": {"defect": "Zn on S's site"}, "method": {"name": "DD-RSH-CAM supercell at one k-point, with the atoms held where r²SCAN left them after a search in PBEsol, and corrected for its size", "program": "VASP 6.6.1, with our DFT code for the band gap and the permittivities, and pydefect 0.10.1 for the correction", "known_error": "This sort of defect wasn't checked systematically, but donors' levels deeper than 0.1 eV were 0.4 eV from measured ones on average, and anion vacancies' 0.2 eV."}, "notes": ["Charges from +4 to −4 were calculated, in a supercell of 48 atoms whose images lie 10.3 Å apart. There, at one mean-value k-point, away from Γ, VASP relaxed 33 defect structures with PBEsol, and then, with r²SCAN, the best at each charge that the defect held. A relaxation stops, often at its first step in the second functional, once it is predicted to gain under 4 meV more in the first or 8 meV in the second, and that gain is counted. One that runs out of steps may have up to 50 meV left. The size correction (after Kumagai and Oba) uses a static permittivity of 7.2 to 7.5 by axis.", "Only the nearest neighbours are listed, so longer bonds may be left out.", "The remaining notes are on the crystal's structure and ground state.", "The gap in r²SCAN is typically 20 to 30% too narrow, by our tests."], "caution": "Some of these results are doubtful; see the notes after them.", "values": {"host_band_gap_eV": 4.71, "stable_charges": [4, 3, 2, 1, 0, -1, -2], "transition_levels": [{"charges": "+4/+3", "above_valence_band_eV": 0.97, "below_conduction_band_eV": 3.75}, {"charges": "+3/+2", "above_valence_band_eV": 0.98, "below_conduction_band_eV": 3.73}, {"charges": "+2/+1", "above_valence_band_eV": 2.89, "below_conduction_band_eV": 1.82}, {"charges": "+1/0", "above_valence_band_eV": 3.27, "below_conduction_band_eV": 1.45}, {"charges": "0/-1", "above_valence_band_eV": 3.96, "below_conduction_band_eV": 0.75}, {"charges": "-1/-2", "above_valence_band_eV": 4.67, "below_conduction_band_eV": 0.04}]}, "structure": {"cell": {"a": 3.901, "c": 5.545}, "sites": [["Mg", "1a", 0, 0, 0], ["Zn", "1c", 0.5, 0.5, 0.5], ["S", "2g", 0, 0.5, 0.2626]], "relaxed_in": "r²SCAN", "starting_structure": "a calculated one from the Materials Project"}, "ground_state": {"method": "r²SCAN", "program": "our DFT code", "energy_above_hull_meV_per_atom": 31, "magnetic_order": "none"}, "notes_on_the_results": {"notes": ["VASP then ran DD-RSH-CAM on seven of the defect's structures and on the perfect cell, with the atoms held. Those are the states that were stable in r²SCAN or might become so, and the hybrid hasn't tested any other charge. The valence-band top is the perfect cell's highest level, moved by r²SCAN's step from its k-point to the true top, and the gap of 4.7 eV is DD-RSH-CAM's by our DFT code. DD-RSH-CAM's share of exact exchange falls from 100% at short range to 22% at long range, which is the inverse of the crystal's electronic permittivity, and is half way between at 0.4 Å.", "As the Fermi level rises through the gap, the defect's charge goes from +4 to +3, then +2, then +1, then 0, then −1, then −2. (+4/+3) lies 0.97 eV above the valence-band top and 3.75 eV below the conduction-band bottom. (+3/+2) lies 0.98 eV above the valence-band top and 3.73 eV below the conduction-band bottom. (+2/+1) lies 2.89 eV above the valence-band top and 1.82 eV below the conduction-band bottom. (+1/0) lies 3.27 eV above the valence-band top and 1.45 eV below the conduction-band bottom. (0/−1) lies 3.96 eV above the valence-band top and 0.75 eV below the conduction-band bottom. (−1/−2) lies 4.67 eV above the valence-band top and 0.04 eV below the conduction-band bottom.", "Counting from the valence-band top, the study from r²SCAN's energies, in HSE06's gap of 3.8 eV, has (+4/+2) at 0.34 eV; (+2/+1) at 2.07 eV; (+1/0) at 2.49 eV; (0/−1) at 3.24 eV. That puts (+4/+2) 3.46 eV, (+2/+1) 1.74 eV, (+1/0) 1.31 eV and (0/−1) 0.57 eV below HSE06's conduction-band bottom.", "At a charge of −2, it has 2 Zn at 2.28 Å and 2 Mg at 2.55 Å, where S had 2 Zn at 2.35 Å and 2 Mg at 2.43 Å, and lies 0.4 Å off the site. At a charge of −1, with one unpaired electron and 45% of the atoms' spin on two Zn, it has 2 Zn at 2.30 Å and 2 Mg at 2.63 Å, where S had 2 Zn at 2.35 Å and 2 Mg at 2.43 Å, and lies 0.5 Å off the site. At a charge of 0, it has 2 Zn at 2.30 to 2.36 Å and 2 Mg at 2.77 Å, where S had 2 Zn at 2.35 Å and 2 Mg at 2.43 Å, and lies 0.5 Å off the site. At a charge of +1, with one unpaired electron and 69% of the atoms' spin on three Zn, it has 2 Zn at 2.44 to 2.48 Å and 2 Mg at 2.93 Å, where S had 2 Zn at 2.35 Å and 2 Mg at 2.43 Å, and lies 0.5 Å off the site. At a charge of +2, it has 2 Zn at 2.63 Å, 3 S at 2.65 to 2.71 Å and 2 Mg at 2.77 to 3.38 Å, where S had 2 Zn at 2.35 Å and 2 Mg at 2.43 Å (of which 1 Mg is now 4.13 Å away), and lies 1.5 Å off the site.", "That near the conduction-band bottom, and at so high a charge, (−1/−2) may not lie in the gap at all, given the error of the correction for the cell's size.", "The charge +3 is stable by only 0.01 eV, which is within this method's error, so it may not be stable at all."]}, "run_times": {"this_property": ["Our DFT code, r²SCAN DFPT permittivity and Born charges with their ground state (4 atoms, 96 k-points, further k-points of its own for the field's response): 17 s on 4 vCPUs (Intel Xeon Platinum 8488C).", "Our DFT code, RPA@r²SCAN dielectric matrix at one q-point with its ground state (4 atoms, 4 k-points, 757 empty bands, 150 eV screening cutoff): 4 s on 4 vCPUs (AMD EPYC).", "Our DFT code, DD-RSH-CAM single point (4 atoms, 64 k-points): 5 s on 16 vCPUs (AMD EPYC).", "Our DFT code, r²SCAN single point (4 atoms, 96 k-points): 4 s on 4 vCPUs (AMD EPYC).", "Our DFT code, HSE06 single point (4 atoms, 64 k-points): 4 s on 16 vCPUs (AMD EPYC).", "Our DFT code, r²SCAN single point with band energies (4 atoms, 216 k-points, bands at 4 k-points): 5 s on 4 vCPUs (Intel Xeon 6975P-C).", "Our DFT code, r²SCAN DFPT Γ-point phonons, permittivity and Born charges with their ground state (4 atoms, 96 k-points, further k-points of its own for the field's response): 24 s on 4 vCPUs (Intel Xeon 6975P-C).", "pydefect, finite-size charge corrections, 42 runs: 1 to 3 s each on 4 vCPUs, summing to 89 s.", "Its runs, timed or not, include those on the perfect crystal, and the semilocal search for the defect's structures."]}}